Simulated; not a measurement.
{"series": "Cu(P(CH3)3)*, on the clean faces of conductors", "what_changes": "the face", "about": "These values are gathered from the members' own records, and the series may have further members that aren't given here. A pair of members is compared in the methods that have both. The methods disagree on it if two put it in opposite orders, each by more than any stated margin, and it's otherwise too close to tell if one is within that margin. Signs are counted likewise. A percentage is null where the mean size is within the margin. Agreement between methods doesn't show that they're right.", "quantities": [{"quantity": "the energy of Cu(solid) + 3 CH4(g) + PH3(g) → Cu(P(CH3)3)* + 3 H2(g), in eV", "methods_and_checks": ["Plane-wave PAW DFT. rev-vdW-DF2 made the structures and vibrations, from starts that learned potentials proposed, and r²SCAN+rVV10, optB88-vdW and RPBE are single points on those structures. optB88-vdW is close kin to rev-vdW-DF2, so their agreement shows little, and RPBE has no dispersion, so it binds large fragments too weakly. A star marks what is adsorbed. Each fragment is alone in its cell on a clean face, where a film that grows is crowded and rough. Energies are electronic, with no zero-point energy unless they say so. Against 9 binding energies of H, O and small molecules on Ru, Rh and Ir, derived from measurements, the mean absolute error was 0.33 eV (29% of the mean size) in rev-vdW-DF2, 0.49 (43%) in r²SCAN+rVV10, 0.33 (29%) in optB88-vdW and 0.29 (25%) in RPBE. In rev-vdW-DF2, all of them were too strong. RPBE's error is mostly that of NH₃ and two alkanes, which it binds too weakly or not at all. In rev-vdW-DF2, 7 differences between them of over 0.2 eV (0.61 on average) were 25% off, and 100% had the right sign. So rev-vdW-DF2 missed our pass mark (0.2 eV and 25%, with differences under 50% off and 85% right in sign). Trends between faces are barely tested. No measured case had a halogen, a precursor or a large ligand, or was on Mo or a compound. In all 26 whole reactions that were checked against tabulated enthalpies (of metal halides, carbonyls and RuO₄), all four methods put the way from the gaseous precursor to the film too far uphill, by a mean 1.6 to 1.9 eV a molecule (47% to 57% of the mean size). Their spread doesn't show this error, and how it's shared among the steps is unknown."], "members": [{"member": "Cu(111)", "rev-vdW-DF2": 0.52, "r²SCAN+rVV10": 0.55, "optB88-vdW": 0.43, "RPBE": 1.39}, {"member": "η₂-CuAl(001)", "rev-vdW-DF2": 0.2, "r²SCAN+rVV10": 0.32, "optB88-vdW": 0.13, "RPBE": 1.14}, {"member": "θ-CuAl₂(001)", "rev-vdW-DF2": 0.05, "r²SCAN+rVV10": 0.09, "optB88-vdW": 0.03, "RPBE": 0.85}, {"member": "θ-CuAl₂(101)", "rev-vdW-DF2": -0.16, "r²SCAN+rVV10": -0.26, "optB88-vdW": -0.16, "RPBE": 0.83}], "agreement": {"margin": 0.05, "all methods but RPBE": {"on_each_member's_sign": {"agree": 3, "disagree": 0, "too_close_to_tell": 1}, "on_each_pair's_order": {"agree": 6, "disagree": 0}}, "all methods": {"on_each_member's_sign": {"agree": 2, "disagree": 1, "too_close_to_tell": 1}, "on_each_pair's_order": {"agree": 5, "disagree": 0, "too_close_to_tell": 1}}, "r²SCAN+rVV10 against rev-vdW-DF2": {"on_each_member's_sign": {"agree": 3, "disagree": 0, "too_close_to_tell": 1}, "on_each_pair's_order": {"agree": 6, "disagree": 0}, "mean_difference": 0.0225, "mean_absolute_difference_as_percent_of_the_mean_size": 31.2, "mean_absolute_difference_in_changes_between_members_as_percent_of_their_mean_size": 30.6}, "optB88-vdW against rev-vdW-DF2": {"on_each_member's_sign": {"agree": 3, "disagree": 0, "too_close_to_tell": 1}, "on_each_pair's_order": {"agree": 6, "disagree": 0}, "mean_difference": -0.045, "mean_absolute_difference_as_percent_of_the_mean_size": 19.4, "mean_absolute_difference_in_changes_between_members_as_percent_of_their_mean_size": 14.6}, "RPBE against rev-vdW-DF2": {"on_each_member's_sign": {"agree": 2, "disagree": 1, "too_close_to_tell": 1}, "on_each_pair's_order": {"agree": 5, "disagree": 0, "too_close_to_tell": 1}, "mean_difference": 0.9, "mean_absolute_difference_as_percent_of_the_mean_size": 387.1, "mean_absolute_difference_in_changes_between_members_as_percent_of_their_mean_size": 29.2}}}]}